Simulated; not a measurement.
{"formula": "Co2Ni6Rh", "space_group": "C2/m", "property": "magnetic ground state among collinear orders", "method": {"name": "r²SCAN", "program": "dft", "known_error": "On metals of V to Ni other than oxides and halides in our tests, it told rightly whether a magnet has a net moment or is an antiferromagnet in 82 of 96, made strong magnets' net moments 14% too large on average, and gave moments to 13 of 22 that have no magnetic order. Its competing phases and elements may have used any of our builds. Put on one zero, their energies agreed within 0.13 meV per atom in nine of ten, but about one magnetic run in fifty ended in another state."}, "notes": ["The moments are spins alone, and a site's is that within a sphere whose radius is about 0.4 of its atom's shortest bond.", "A label such as Ni1 counts that element's sites, in the structure's order.", "Moments that are too large can reverse the polarisation's sign, as they do in iron.", "r²SCAN puts the magnetic metals Cr, Fe and Co too low in energy beside many of their compounds, so one that has been made can seem unstable, most of all where that element is among its competing phases.", "In our tests r²SCAN made most magnetic metals' net moments too large, a few by over half. A weak moment can be several times too large, and even a large one may not be real."], "caution": "Some of these results are doubtful; see the notes after them.", "structure": {"cell": {"a": 7.996, "b": 3.489, "c": 7.55, "beta": 109.51}, "sites": [["Co", "4i", 0.3289, 0, 0.7691], ["Ni", "4i", 0.0004, 0, 0.6632], ["Ni", "4i", 0.3331, 0, 0.1151], ["Ni", "4i", 0.3328, 0, 0.4467], ["Rh", "2a", 0, 0, 0]], "relaxed_in": "r²SCAN", "starting_structure": "a calculated one from the Alexandria database"}, "values": {"magnetic_order": "ferromagnetic", "kind_of_order_is_decided_in_this_method": true, "net_moment_μB_per_formula_unit": 9.25, "magnetisation_T": 1.09, "site_moments_μB": {"Co": 2.05, "Ni1": 0.82, "Ni2": 0.85, "Ni3": 0.82, "Rh": 0.88}, "spin_polarisation_at_fermi_level_percent": -72, "list_of_orders": [{"order": "parallel spins", "energy_meV_per_magnetic_atom": 0}, {"order": "spins opposed in 1/3 of the Co–Ni3 pairs at 2.44 Å and all of the Ni1–Ni1 pairs at 2.46 Å (0.4 to 0.9 μB on Ni)", "energy_meV_per_magnetic_atom": 61}, {"order": "spins opposed in half of the Co–Ni3 pairs at 2.44 Å and none of the Ni1–Ni1 pairs at 2.46 Å (0.7 μB on Rh)", "energy_meV_per_magnetic_atom": 83}]}, "ground_state": {"method": "r²SCAN", "program": "dft", "energy_above_hull_meV_per_atom": 18}, "notes_on_the_results": {"notes": ["By their coarse meshes of k-points, the list's energies can be several meV off.", "The polarisation is averaged over about 0.1 eV, and is negative since it favours the minority spin.", "This is the lowest state found from 44 collinear starts. The list's distances and energies, per Co or Ni atom, are from rougher runs with fewer k-points, on the structure relaxed from parallel spins. With the two compared states relaxed and with the full k-points, the best other state lies 59 meV per Co or Ni atom higher. The list leaves out further states, from +104 up.", "The ground state leaves out spin–orbit coupling, which is strong on Rh, and can change or remove the moments, and with them the order and any gap."]}}